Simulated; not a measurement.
{"formula": "Co4Ni7Ir", "space_group": "P-1", "property": "Bader charges", "method": {"name": "r²SCAN, with Bader's analysis of the density", "program": "our DFT code", "known_error": "In our tests on over 100 crystals, our DFT code's and VASP's mean charges of an element differed by 0.01 e in the median, and by about 0.3 e at most, in perchlorates, where our DFT code's match a calculation with all the electrons."}, "notes": ["Sites are numbered by element in the order of the structure's list, and are given only where an element's atoms differ by 0.05 e or more.", "A Bader charge is not an oxidation state: in a salt it's usually smaller, and in an alloy it also counts how the atoms share the space.", "Our own script averages the atoms' charges, and gives any maximum of the density on a bond between two like atoms of a non-metal or metalloid to those atoms.", "Electrons between the atoms, as in an electride, count as an atom's unless the density has a maximum there.", "The values leave out spin–orbit coupling.", "The remaining notes are on the crystal's structure and ground state.", "r²SCAN puts the magnetic metals Cr, Fe and Co too low in energy beside many of their compounds, so one that has been made can seem unstable, most of all where that element is among its competing phases.", "r²SCAN can give a metal moments that are too large, or that the real one lacks, and can choose the wrong order."], "structure": {"cell": {"a": 4.276, "b": 5.049, "c": 6.523, "alpha": 79.08, "beta": 72.69, "gamma": 89.77}, "sites": [["Co", "2i", 0.0043, 0.6685, 0.3388], ["Co", "2i", 0.4994, 0.9158, 0.3379], ["Ni", "1a", 0, 0, 0], ["Ni", "2i", 0.0002, 0.8382, 0.6644], ["Ni", "2i", 0.5001, 0.4159, 0.3373], ["Ni", "2i", 0.4994, 0.7558, 0.9993], ["Ir", "1c", 0, 0.5, 0]], "relaxed_in": "r²SCAN", "starting_structure": "a calculated one from the Alexandria database"}, "values": {"mean_charges_e": {"Co": 0.19, "Ni": -0.02, "Ir": -0.62}, "charges_of_unlike_sites_e": {"Ni1": 0.0, "Ni2": -0.06, "Ni3": -0.04, "Ni4": 0.03}, "mean_basin_volumes_Å3": {"Co": 10.5, "Ni": 10.6, "Ir": 15.9}}, "ground_state": {"method": "r²SCAN", "program": "our DFT code", "energy_above_hull_meV_per_atom": 16, "magnetic_order": "ferromagnetic"}, "run_times": {"this_property": ["Our DFT code, r²SCAN single point with Bader charges (12 atoms, 700 k-points, spin-polarised): 3.7 min on 16 vCPUs (AMD EPYC)."]}}